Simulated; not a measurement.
{"formula": "HfZrTiNi3PdAs4", "space_group": "Pm", "property": "relaxed structure and formation energy", "method": {"name": "r²SCAN", "program": "dft", "known_error": "On compounds other than oxides and halides in our tests, it missed measured formation enthalpies by 0.06 eV per atom and volumes by 1.6% on average. Its competing phases and elements may have used any of our builds. Put on one zero, their energies agreed within 0.13 meV per atom in nine of ten, but about one magnetic run in fifty ended in another state."}, "notes": ["A learned potential took the relaxation's first steps, and DFT finished it. No distortion of lower symmetry was looked for, except any that an order of spins or orbitals brings, so the crystal may be unstable against one.", "The values with spin–orbit coupling rest on a further run, with no atom moved. All the others leave it out.", "The hull is built from a list of measured and predicted phases of these elements, in the same method. Most of those were relaxed by a learned potential and then loosely by DFT, which in a few left the potential's cell as it was.", "In our tests the cohesive energies of 22 transition metals missed by 0.4 eV per atom on average, and a compound carries its elements' errors in proportion.", "A label such as Ni1 counts that element's sites, in the structure's order.", "The formation energy is relative to hcp Hf, ω-Zr (lower in r²SCAN than its usual form), ω-Ti (lower in r²SCAN than its usual form), ferromagnetic fcc Ni, fcc Pd (ferromagnetic in r²SCAN, unlike the real metal; the moments lower that metal by about 10 meV per Pd atom) and black As (not its usual form).", "Our list of phases has no other structure of this formula, so none was compared."], "caution": "Some of these results are doubtful; see the notes after them.", "values": {"formation_energy_eV_per_atom": -0.797, "energy_above_hull_meV_per_atom": 37, "cohesive_energy_eV_per_atom": 5.0, "band_gap_eV": 0.0, "states_at_fermi_level_per_eV_per_atom": 0.14, "unenhanced_sommerfeld_coefficient_mJ_per_K2_per_mol_of_atoms": 0.33, "density_g_per_cm3": 8.54, "volume_Å3_per_atom": 15.9, "magnetic_order": "none", "formation_energy_with_spin_orbit_eV_per_atom": -0.797, "band_gap_with_spin_orbit_eV": 0.0, "states_at_fermi_level_with_spin_orbit_per_eV_per_atom": 0.14, "dimensions_of_bonding": 3, "is_polar": true, "nearest_neighbours_Å": {"Ni–As": 2.33, "Pd–As": 2.49, "Ti–As": 2.54, "Zr–As": 2.72, "Hf–As": 2.76}, "neighbours": {"Hf": "5 As (1 at 2.76, 2 at 2.78 and 2 at 2.84 Å), 4 Ni (1 at 2.79, 2 at 2.87 and 1 at 3.08 Å), 2 Pd at 2.87 Å, 2 Ti at 3.25 and 3.39 Å and 2 Zr at 3.34 Å", "Zr": "5 As (2 at 2.72, 1 at 2.74 and 2 at 2.82 Å), 1 Pd at 2.80 Å, 5 Ni (2 at 2.84, 2 at 3.00 and 1 at 3.01 Å) and 2 Hf at 3.34 Å [1 more As at 3.60 Å]", "Ti": "5 As (1 at 2.54, 2 at 2.56 and 2 at 2.71 Å), 4 Ni (1 at 2.84, 2 at 2.88 and 1 at 3.07 Å), 2 Pd at 2.96 Å and 2 Hf at 3.25 and 3.39 Å [1 more As at 3.65 Å]", "Ni1": "4 As (2 at 2.33, 1 at 2.35 and 1 at 2.37 Å), 2 Ni at 2.78 Å, 1 Ti at 2.84 Å, 2 Zr at 3.00 Å and 1 Hf at 3.08 Å", "Ni2": "4 As (2 at 2.40, 1 at 2.43 and 1 at 2.73 Å), 2 Pd at 2.69 Å, 1 Hf at 2.79 Å, 2 Zr at 2.84 Å and 1 Ti at 3.07 Å [NiAs₄ tetrahedron, uneven bonds, angles 100 to 117°]", "Ni3": "4 As (2 at 2.41, 1 at 2.42 and 1 at 2.48 Å), 2 Ni at 2.78 Å, 2 Hf at 2.87 Å, 2 Ti at 2.88 Å and 1 Zr at 3.01 Å", "Pd": "4 As (1 at 2.49, 2 at 2.55 and 1 at 2.60 Å), 2 Ni at 2.69 Å, 1 Zr at 2.80 Å, 2 Hf at 2.87 Å and 2 Ti at 2.96 Å [PdAs₄ tetrahedron, angles 95 to 116°]", "As1": "2 Ni at 2.35 and 2.73 Å, 1 Ti at 2.54 Å, 2 Pd at 2.55 Å and 2 Zr at 2.82 Å", "As2": "4 Ni (1 at 2.37, 2 at 2.41 and 1 at 2.43 Å), 2 Zr at 2.72 Å and 1 Hf at 2.76 Å", "As3": "3 Ni (2 at 2.33 and 1 at 2.42 Å), 1 Pd at 2.49 Å, 2 Ti at 2.71 Å, 1 Zr at 2.74 Å and 2 Hf at 2.78 Å", "As4": "3 Ni (2 at 2.40 and 1 at 2.48 Å), 2 Ti at 2.56 Å, 1 Pd at 2.60 Å and 2 Hf at 2.84 Å"}, "shortest_distances_of_other_pairs_Å": {"Hf–Hf": 3.77, "Zr–Zr": 3.77, "Ti–Ti": 3.77, "Pd–Pd": 3.77}, "lowest_mixture_of_other_formulas": [{"formula": "Ti3Ni4As4", "space_group": "Pm", "share_of_atoms": 0.333, "formation_energy_eV_per_atom": -0.76, "structure_is_from": "OQMD"}, {"formula": "Zr2Ni3As3", "space_group": "Pnma", "share_of_atoms": 0.327, "formation_energy_eV_per_atom": -0.861, "structure_is_from": "OQMD"}, {"formula": "Hf3Pd4As4", "space_group": "Pm", "share_of_atoms": 0.191, "formation_energy_eV_per_atom": -0.847, "structure_is_from": "OQMD"}, {"formula": "Hf3Ni3As4", "space_group": "I-43d", "share_of_atoms": 0.096, "formation_energy_eV_per_atom": -0.851, "structure_is_from": "Alexandria"}, {"formula": "HfPd3", "space_group": "P6_3/mmc", "share_of_atoms": 0.029, "formation_energy_eV_per_atom": -0.881, "structure_is_from": "the Materials Project"}, {"formula": "HfZr3As4", "space_group": "P3m1", "share_of_atoms": 0.024, "formation_energy_eV_per_atom": -1.288, "structure_is_from": "OQMD"}], "energy_above_that_mixture_meV_per_atom": 37}, "structure": {"cell": {"a": 6.347, "b": 3.772, "c": 7.304, "beta": 90.68}, "sites": [["Hf", "1a", 0, 0, 0], ["Zr", "1b", 0.0675, 0.5, 0.3739], ["Ti", "1a", 0.5098, 0, 0.8649], ["Ni", "1a", 0.4009, 0, 0.2408], ["Ni", "1a", 0.905, 0, 0.6259], ["Ni", "1b", 0.6904, 0.5, 0.1206], ["Pd", "1b", 0.1746, 0.5, 0.7474], ["As", "1a", 0.3257, 0, 0.5543], ["As", "1a", 0.7647, 0, 0.3154], ["As", "1b", 0.313, 0.5, 0.068], ["As", "1b", 0.7677, 0.5, 0.7886]], "relaxed_in": "r²SCAN", "before_relaxation": {"source": "a calculated one from the Open Quantum Materials Database", "space_group": "Pm", "cell": {"a": 6.374, "b": 3.792, "c": 7.371, "beta": 90.6}, "sites": [["Hf", "1a", 0, 0, 0], ["Zr", "1b", 0.0678, 0.5, 0.3731], ["Ti", "1a", 0.5089, 0, 0.8662], ["Ni", "1a", 0.3984, 0, 0.2409], ["Ni", "1a", 0.9046, 0, 0.6253], ["Ni", "1b", 0.6898, 0.5, 0.1221], ["Pd", "1b", 0.1765, 0.5, 0.7473], ["As", "1a", 0.3303, 0, 0.5546], ["As", "1a", 0.7639, 0, 0.3161], ["As", "1b", 0.3116, 0.5, 0.0669], ["As", "1b", 0.767, 0.5, 0.7896]]}}, "notes_on_the_results": {"notes": ["The states at the Fermi level are averaged over about 0.1 eV. Its bands overlap so little that this average may be what gives it most of them, so they and the Sommerfeld coefficient are only rough.", "Through its 5 As, Hf shares edges with 2 Hf, 2 Zr, 2 Ti, 4 Ni and 2 Pd, and corners with 4 Ti and 8 Ni. Through its 5 As, Zr shares edges with 2 Hf, 2 Zr, 5 Ni and 1 Pd, and corners with 4 Ti, 5 Ni and 3 Pd. Through its 5 As, Ti shares edges with 2 Hf, 2 Ti, 4 Ni and 2 Pd, and corners with 4 Hf, 4 Zr, 6 Ni and 2 Pd. Through its 4 As, Ni1 shares edges with 1 Hf, 2 Zr, 1 Ti and 2 Ni, and corners with 3 Hf, 2 Zr, 3 Ti, 4 Ni (Ni–As–Ni 108 to 124°) and 4 Pd. Through its 4 As, Ni2 shares edges with 1 Hf, 2 Zr, 1 Ti and 2 Pd, and corners with 3 Hf, 3 Ti and 8 Ni (Ni–As–Ni 104 to 128°). Through its 4 As, Ni3 shares edges with 2 Hf, 1 Zr, 2 Ti and 2 Ni, and corners with 2 Hf, 3 Zr, 6 Ni (Ni–As–Ni 103 to 128°) and 2 Pd. Through its 4 As, Pd shares edges with 2 Hf, 1 Zr, 2 Ti and 2 Ni, and corners with 3 Zr, 2 Ti, 6 Ni and 2 Pd (Pd–As–Pd 95°).", "No lower state came from starting with parallel or opposed spins.", "It has no gap, as the valence and conduction bands overlap, by at least 0.19 eV.", "With spin–orbit coupling it has no gap, as the valence and conduction bands overlap by at least 0.18 eV. Without it there is none, as they overlap by at least 0.19 eV. The two overlaps come from different k-points, so a change in them needn't all be the coupling's.", "Its bands, in r²SCAN, touch or overlap only slightly, and that functional can close a real gap."]}, "run_times": {"relaxation_and_ground_state": ["The learned potential PET-OMat, first guess at the structure, which DFT may not use (11 atoms): 5 s on 4 vCPUs (AMD EPYC).", "r²SCAN single point, 4 runs (11 atoms): from 24 s (180 k-points, light settings) to 27 s (192 k-points, light settings) on 4 vCPUs (Intel Xeon), summing to 1.7 min.", "r²SCAN single point, 8 runs: from 11 s (11 atoms, 500 k-points) to 57 s (22 atoms, 90 k-points, spin-polarised, light settings) on 16 vCPUs, summing to 4.3 min.", "r²SCAN relaxation (11 atoms, 216 k-points, 6 steps): 23 s on 16 vCPUs (Intel Xeon).", "r²SCAN single point with band energies, 3 runs (11 atoms, 252 k-points): from 19 s (bands at 64 k-points) to 1.8 min (bands at 1,148 k-points) on 16 vCPUs (Intel Xeon), summing to 2.8 min.", "r²SCAN single point with band energies (11 atoms, 252 k-points, bands at 20 k-points): 52 s on 4 vCPUs (Intel Xeon).", "r²SCAN single point with density of states (11 atoms, 96 k-points, 768-point k-mesh for the density of states): 22 s on 16 vCPUs (Intel Xeon).", "r²SCAN+SOC single point with density of states (11 atoms, 96 k-points, 768-point k-mesh for the density of states): 39 s on 16 vCPUs (AMD EPYC).", "r²SCAN+SOC single point with band energies (11 atoms, 96 k-points, bands at 14 k-points): 45 s on 16 vCPUs (Intel Xeon).", "Together these used 2.6 vCPU-hours."]}}